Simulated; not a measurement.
{"formula": "C8H7N3O", "space_group": "P2_1/c", "property": "spin–orbit splittings at the band edges", "method": {"name": "r²SCAN with spin–orbit coupling", "program": "dft", "known_error": "In our tests on 11 semiconductors with no atom heavier than tellurium, r²SCAN's split-off energies were typically 5% under the measured ones (in Carrier and Wei, arXiv:cond-mat/0403409), while its gaps are usually too narrow, and its spin splittings have had only one test against measurement (Sakano et al., arXiv:1205.3005)."}, "notes": ["The bands, and so the gap, were made self-consistent with spin–orbit coupling, with no atom moved.", "The crystal has an inversion, which with time reversal keeps every level twofold, so no band's spins are split.", "Coordinates of k are in the reciprocal axes of the conventional cell.", "The remaining notes are on the crystal's structure and ground state.", "In a crystal of molecules, the gap in r²SCAN+rVV10 was typically 35 to 45% narrower than by G₀W₀ in our tests."], "values": {"r²SCAN_gap_without_the_coupling_eV": 3.45, "r²SCAN_gap_with_the_coupling_eV": 3.45, "valence_top_at": "zone-boundary point k = (0.5, 0, 0)", "conduction_bottom_at": "near k = (0, 0.42, 0)", "valence_spin_splitting_meV": 0, "valence_spin_splitting_coefficient_α_eV_Å": 0, "conduction_spin_splitting_meV": 0, "conduction_spin_splitting_coefficient_α_eV_Å": 0}, "structure": {"cell": {"a": 5.637, "b": 6.907, "c": 18.557, "beta": 102.61}, "sites": [["C", "4e", 0.0288, 0.1999, 0.1812], ["C", "4e", 0.0829, 0.7201, 0.0435], ["C", "4e", 0.0948, 0.1626, 0.2565], ["C", "4e", 0.1868, 0.1526, 0.136], ["C", "4e", 0.2791, 0.2458, 0.016], ["C", "4e", 0.3206, 0.0791, 0.2866], ["C", "4e", 0.4082, 0.0627, 0.1651], ["C", "4e", 0.4742, 0.0272, 0.2401], ["H", "4e", 0.0264, 0.7039, 0.2081], ["H", "4e", 0.1423, 0.7303, 0.8423], ["H", "4e", 0.2383, 0.6867, 0.0873], ["H", "4e", 0.2878, 0.1054, 0.389], ["H", "4e", 0.3538, 0.0411, 0.7362], ["H", "4e", 0.4752, 0.256, 0.5333], ["H", "4e", 0.4711, 0.5204, 0.3704], ["O", "4e", 0.3988, 0.0444, 0.3593], ["N", "4e", 0.107, 0.7247, 0.4774], ["N", "4e", 0.1271, 0.2033, 0.0602], ["N", "4e", 0.1511, 0.2061, 0.4496]], "relaxed_in": "r²SCAN+rVV10", "starting_structure": "a measured one from the Crystallography Open Database"}, "ground_state": {"method": "r²SCAN+rVV10", "program": "dft", "energy_above_hull_meV_per_atom": 235, "magnetic_order": "none"}, "notes_on_the_results": {"notes": ["Without the coupling, neither edge is a threefold level that lies clear of the other bands, so no split-off energy is given.", "The remaining notes are on the crystal's structure and ground state.", "Its volume ends 7% smaller than in the measured structure from which it began. The calculation leaves out thermal and zero-point expansion."]}, "run_times": {"this_property": ["r²SCAN single point, 2 runs (76 atoms): 5 s (16 k-points) and 10 s (60 k-points) on 16 vCPUs (AMD EPYC).", "r²SCAN single point with band energies, 3 runs (76 atoms, 16 k-points): from 17 s (bands at 8 k-points) to 51 s (bands at 57 k-points) on 16 vCPUs (Intel Xeon), summing to 1.9 min.", "r²SCAN+SOC single point with band energies (76 atoms, 16 k-points, with a search for the band edges over many further k-points): 38 s on 16 vCPUs (Intel Xeon).", "Together these used 44 vCPU-minutes."]}}